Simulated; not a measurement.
{"formula": "PtTe", "space_group": "R-3m", "property": "relaxed structure and ground state", "method": {"name": "revPBE", "program": "dft", "in_general": "The crystal is relaxed with density functional theory in a plane-wave PAW code, using revPBE, a GGA functional, with spin. DFT starts from a learned potential's guess (PET-MAD or PET-OMat) where that lies near the starting structure, and from the starting structure too where the guess goes far. A few collinear magnetic orders are tried wherever a moment survives, and the relaxation keeps the starting symmetry unless such an order lowers it. All this is at 0 K, for perfectly ordered crystals, without zero-point energy, spin–orbit coupling, a Hubbard U or long-range dispersion forces."}, "structure": {"cell": {"a": 4.037, "c": 21.03}, "sites": [["Pt", "6c", 0, 0, 0.1312], ["Te", "6c", 0, 0, 0.4059]], "relaxed_in": "revPBE", "starting_structure": "a measured one from the Crystallography Open Database", "before_relaxation": {"space_group": "R-3m", "cell": {"a": 3.963, "c": 19.98}, "sites": [["Pt", "6c", 0, 0, 0.13], ["Te", "6c", 0, 0, 0.402]]}}, "values": {"volume_Å3_per_atom": 24.73, "density_g_per_cm3": 10.83, "formation_energy_eV_per_atom": -0.331, "band_gap_eV": 0.0, "magnetic_order": "none"}, "measured": ["Measured at an unlisted temperature: a = 3.963 Å and c = 19.980 Å (Zeitschrift für Kristallographie 193, 217, 1990; COD 8104022). The relaxed volume is 9.2% larger. In the measured cell, the relaxed fractional coordinates put every atom within 0.08 Å of its measured place."], "notes_on_the_results": {"notes": ["Relaxed PtTe: space group R-3m, 4 atoms in the primitive cell, 24.73 Å³ per atom, 10.83 g/cm³", "Neighbours: Pt has 3 Te at 2.64 Å and 3 Pt at 2.77 Å. Te has 3 Pt at 2.64 Å.", "The strongest bonds, judged by their lengths, form layers, and the shortest contact between those is Te–Te at 3.84 Å.", "Formation energy: −0.331 eV per atom, from fcc Pt (space group Fm-3m) and trigonal Te (space group P3_121).", "Magnetism: no moments. No lower state came from starting with parallel spins.", "Band gap (revPBE): none, so it is a metal. The density of states at the Fermi level, averaged over about 0.1 eV, is 0.49 per eV per atom."]}, "run_times": {"this_calculation": ["revPBE single point, 4 runs (4 atoms): from 3 s (108 k-points, spin-polarised) to 5 s (392 k-points, spin-polarised, light settings) on 4 vCPUs (AMD EPYC), summing to 17 s.", "revPBE relaxation (4 atoms, 500 k-points, 7 steps): 7 s on 4 vCPUs (AMD EPYC).", "revPBE relaxation (4 atoms, 2,704 k-points, 6 steps): 7 s on 16 vCPUs (AMD EPYC).", "revPBE single point with band energies (4 atoms, 500 k-points, bands at 213 k-points): 8 s on 4 vCPUs (AMD EPYC).", "Together these used 4.0 vCPU-minutes."]}}